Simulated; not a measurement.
{"formula": "NaSrLaF6", "space_group": "P3", "property": "spin–orbit splittings at the band edges", "method": {"name": "r²SCAN with spin–orbit coupling", "program": "dft", "known_error": "In our tests on 11 semiconductors with no atom heavier than tellurium, r²SCAN's split-off energies were typically 5% under the measured ones (in Carrier and Wei, arXiv:cond-mat/0403409), while its gaps are usually too narrow, and its spin splittings have had only one test against measurement (Sakano et al., arXiv:1205.3005)."}, "notes": ["The bands, and so the gap, were made self-consistent with spin–orbit coupling, with no atom moved.", "Coordinates of k are in the reciprocal axes of the conventional cell.", "The remaining notes are on the crystal's structure and ground state.", "The gap of a halide in r²SCAN is typically 25 to 35% too narrow, by our tests."], "structure": {"cell": {"a": 6.182, "c": 3.841}, "sites": [["Na", "1a", 0, 0, 0], ["Sr", "1b", "1/3", "2/3", 0.2389], ["La", "1c", "2/3", "1/3", 0.7218], ["F", "3d", 0.0763, 0.6983, 0.737], ["F", "3d", 0.3909, 0.0945, 0.2232]], "relaxed_in": "r²SCAN", "starting_structure": "a calculated one, made by putting other elements into a structure from the Materials Project or the Crystallography Open Database and relaxing it with the learned potential PET-OMat"}, "values": {"r²SCAN_gap_without_the_coupling_eV": 7.39, "r²SCAN_gap_with_the_coupling_eV": 7.33, "valence_top_at": "Γ", "conduction_bottom_at": "near k = (0.33, 0.17, 0.5)", "valence_split_off_energy_eV": 0.12, "valence_spin_splitting_meV": 0, "valence_spin_splitting_coefficient_α_eV_Å": "under 0.05", "conduction_spin_splitting_meV": 1, "conduction_spin_splitting_coefficient_α_eV_Å": "under 0.05"}, "ground_state": {"method": "r²SCAN", "program": "dft", "energy_above_hull_meV_per_atom": 0, "magnetic_order": "none"}, "notes_on_the_results": {"notes": ["Without the coupling, the valence edge at Γ has three levels within 60 meV. With it, the second pair of levels there lies 47 meV lower than the first, and the third 156 meV lower. That fits one threefold level which the crystal field has split, with a split-off energy of 125 meV, though the levels' orbitals weren't examined.", "Without the coupling, the conduction edge isn't a threefold level that lies clear of the other bands, so it gets no split-off energy.", "Spins at the valence edge: the band's two branches lie within 1 meV of each other. Near Γ they have no splitting that is linear in k, or one with a coefficient under 0.05 eV Å.", "Spins at the conduction edge: the band's two branches lie 1.4 meV apart. The edge lies 0.196 Å⁻¹ from L, where time reversal makes them meet, and under 1 meV lower than the band there. Near L they have no splitting that is linear in k, or one with a coefficient under 0.05 eV Å. The fit gives about 0.012, which is too small to be resolved here."]}, "run_times": {"this_property": ["r²SCAN+SOC single point with band energies (9 atoms, 72 k-points, with a search for the band edges over many further k-points): 13 s on 16 vCPUs (AMD EPYC)."]}}